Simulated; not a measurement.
{"formula": "Cu2ScInO4", "space_group": "P-3m1", "property": "large polarons", "method": {"name": "r²SCAN, by Fröhlich's model and Feynman's solution of it, from the band masses, the Born charges and the vibrations at Γ", "program": "dft", "known_error": "In our tests on six simple semiconductors and halides, the electrons' coupling lay within 20% of the value that follows from measurements in five (listed by Devreese, arXiv:cond-mat/0004497) and was half of it in CuCl (whose measured phonon we took from memory), and holes, edges of d or f bands and compounds of Pb, Bi or Po weren't tested."}, "notes": ["Spin–orbit coupling is left out. Where an edge is made of the levels of In, other than s levels, it can change that carrier's mass severalfold, and the other values change with the mass.", "Masses are in electron masses, at the polar phonons' energy from each band edge, and α is the Fröhlich coupling. The model leaves out short-range forces, which can trap a carrier whatever its α.", "Here k is in the reciprocal vectors of the cell that is given.", "The remaining notes are on the crystal's structure and ground state.", "r²SCAN binds monovalent Cu in oxides too weakly against divalent Cu and the metal, by about 0.1 eV for each Cu atom in our test against measurement. So it makes Cu₂O unstable against CuO and Cu, though the real one is stable.", "r²SCAN puts Cu's and Ag's filled d levels too high, so such a compound's gap is typically 0.8 to 1.5 eV too narrow, and can close."], "caution": "Some of these results are doubtful; see the notes after them.", "structure": {"cell": {"a": 3.26, "c": 11.46}, "sites": [["Cu", "2d", "1/3", "2/3", 0.2455], ["Sc", "1a", 0, 0, 0], ["In", "1b", 0, 0, 0.5], ["O", "2d", "1/3", "2/3", 0.0871], ["O", "2d", "1/3", "2/3", 0.4056]], "relaxed_in": "r²SCAN", "starting_structure": "a calculated one from the Open Quantum Materials Database"}, "values": {"electron_frohlich_coupling": 1.02, "electron_polaron_binding_meV": 65, "electron_polaron_mass_m_e": 0.66, "hole_frohlich_coupling": 2.96, "hole_polaron_binding_meV": 194, "hole_polaron_mass_m_e": null, "mean_longitudinal_polar_phonon_meV": 62}, "ground_state": {"method": "r²SCAN", "program": "dft", "energy_above_hull_meV_per_atom": 19, "magnetic_order": "none"}, "notes_on_the_results": {"notes": ["ε∞ is 5.25 and ε₀ is 10.5, and 1/ε∞ − 1/ε₀, as a mean over directions, is 0.0940. The longitudinal polar modes that screen most lie between 50 and 88 meV.", "Electrons, at Γ: the conductivity mass is 0.54, and α uses ⟨√m⟩² = 0.54. Summed over the polar modes, α is 1.02, and with a mean phonon of 63 meV the length √(ħ/2mω) is 10.6 Å. The polaron is bound by 65.2 meV, and its mass is 0.66.", "Holes, at a point near k = (0.37, 0.27, 0.5): the conductivity mass is 3.0, and α uses ⟨√m⟩² = 4.6, over 2 bands. Summed over the polar modes, α is 2.96, and with a mean phonon of 63 meV the length √(ħ/2mω) is 3.6 Å. The polaron is bound by 194 meV, and its mass is 6.8. With the band's anisotropy, the coupling adds to the polaron's mass, to first order, as α = 3.92 would in a round band. The bands' mixing, which is left out, would make the polaron heavier. By direction and band, the masses run from about 1.3 to 19 or more, so one mass stands for them only roughly. So heavy a carrier, with so short a length, may really be a small polaron, which this model doesn't describe. The band is no ellipsoid, and by a rough estimate its warping could change the polaron's mass by over a fifth. So the polaron's mass counts as no value. By another interpolation of the bands, summed over the whole zone with any other valleys, the conductivity mass is about 2.7 instead.", "Each band within 0.12 eV of an edge is calculated out to 0.4 Å⁻¹ from it, and interpolated smoothly between the calculated directions. The conductivity mass is from the carriers' mean squared speed in those bands, by Boltzmann's weights. Their kT is set to two fifths of the phonons' energy, so that a parabolic band's current would be carried at that energy.", "For the coupling and the range of masses, a band is taken as a parabola in each direction, which understates α and the polaron's mass where it flattens further out. Where it doesn't reach the phonons' energy, the parabola is fitted where it comes nearest to that, and is rough. In the coupling, a split-off band counts by its Boltzmann factor at 300 K, or is left out if it's over 0.04 eV away and flat in some direction. A polaron's mass is the conductivity mass times the factor that Feynman's whole solution gives for the ellipsoid that best fits its band.", "With so narrow a calculated gap, ε∞ and a light band's mass can be far off, and the polarons' values with them."]}, "run_times": {"this_property": ["r²SCAN DFPT Γ-point phonons, permittivity and Born charges with their ground state (8 atoms, 192 k-points, further k-points of its own for the field's response): 23 s on 16 vCPUs (AMD EPYC).", "r²SCAN single point with band energies, 5 runs (8 atoms, 98 k-points): from 5 s (bands at 1 k-point) to 11 s (bands at 197 k-points) on 4 vCPUs (AMD EPYC), summing to 38 s.", "r²SCAN single point with band energies, 6 runs (8 atoms, 98 k-points): from 4 s (bands at 21 k-points) to 20 s (bands at 197 k-points) on 4 vCPUs (Intel Xeon), summing to 61 s.", "Together these used 13 vCPU-minutes."]}}